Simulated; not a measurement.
{"formula": "RhV2Se4", "space_group": "C2/m", "property": "band gap", "method": {"name": "HSE06, without phonons or spin–orbit coupling", "program": "dft", "known_error": "In our tests HSE06 left no gap in two magnets that are measured to have one of about 1 eV or more."}, "notes": ["The calculation keeps the crystal's symmetry, so it could miss a gap that needs orbitals or charges to order, or atoms to pair.", "The remaining notes are on the crystal's structure and ground state.", "Without a U, r²SCAN can turn an insulating sulfide or selenide with moments into a metal, as r²SCAN did GaV₄S₈ in our tests, though most such metals had no gap in HSE06 either.", "r²SCAN can give a metal moments that are too large, or that the real one lacks, and can choose the wrong order."], "caution": "The crystal's structure or ground state is in some doubt; see the notes after the results.", "structure": {"cell": {"a": 12.921, "b": 3.592, "c": 6.288, "beta": 116.13}, "sites": [["Rh", "2a", 0, 0, 0], ["V", "4i", 0.2613, 0, 0.3037], ["Se", "4i", 0.1099, 0, 0.4436], ["Se", "4i", 0.365, 0, 0.0223]], "relaxed_in": "r²SCAN", "starting_structure": "a calculated one, made by putting other elements into a structure from the Materials Project or the Crystallography Open Database and relaxing it with the learned potential PET-OMat"}, "values": {"band_gap_eV": 0.0}, "ground_state": {"method": "r²SCAN", "program": "dft", "energy_above_hull_meV_per_atom": 42, "band_gap_eV": 0.0, "magnetic_order": "antiferromagnetic"}, "notes_on_the_results": {"notes": ["The bands touch, cross or nearly do, so any gap is under 0.05 eV.", "The band edges aren't followed once the gap has closed, so how far the bands overlap or have crossed is unknown.", "The remaining notes are on the crystal's structure and ground state.", "In its magnetic order, a distortion strains the crystal by up to 0.3% and shifts atoms by up to 0.04 Å, which is averaged out in the structure that is given."]}, "run_times": {"this_property": ["HSE06 single point with band energies (14 atoms, 64 k-points, bands at 8 k-points, spin-polarised): 3.8 h on 16 vCPUs (AMD EPYC).", "PBEsol+U single point, 2 runs (14 atoms, 12 k-points, spin-polarised): 9 to 11 s each on 4 vCPUs (AMD EPYC).", "PBEsol+U search for the lowest filling of the orbitals (14 atoms, 12 k-points, spin-polarised, light settings): 2.0 min on 4 vCPUs (AMD EPYC).", "HSE06 single point with band energies (14 atoms, 64 k-points, bands at 8 k-points, spin-polarised): 2.3 min on 16 vCPUs (AMD EPYC).", "Together these used 61 vCPU-hours."]}}